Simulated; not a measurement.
{"formula": "Zr2InN", "space_group": "P6_3/mmc", "property": "dilute substitutional solute", "of": {"solute": "Cu"}, "method": {"name": "r²SCAN supercell, relaxed in a fixed cell and corrected for its strain", "program": "dft", "known_error": "In pure non-magnetic metals, plain r²SCAN missed 22 measured heats of solution by 0.13 eV on average and up to 0.5, 32 changes of volume by 0.6 Å³ and up to 3.8, with transition metals' the worst, and 18 bindings with a vacancy by 0.07 eV and up to 0.2, and all three heats at saturation were 0.3 to 0.7 eV too high; no compound was checked."}, "notes": ["One atom of Cu took the place of one of In or N or Zr in a supercell of 72 atoms that repeats every 9.9 Å, and the atoms were relaxed in the fixed cell. Each of three unlike sites was calculated."], "structure": {"cell": {"a": 3.29, "c": 14.915}, "sites": [["Zr", "4f", "1/3", "2/3", 0.5839], ["In", "2c", "1/3", "2/3", 0.25], ["N", "2a", 0, 0, 0]], "relaxed_in": "r²SCAN", "starting_structure": "a calculated one from the Materials Project"}, "values": {"replaces": "In", "heat_of_solution_from_its_element_eV": 0.68, "chemical_potential_of_the_replaced_atom_for_that_heat_from_its_element_eV": -0.57, "heat_of_solution_at_saturation_eV": 0.85, "change_of_volume_Å3_per_solute_atom": -4.2}, "ground_state": {"method": "r²SCAN", "program": "dft", "energy_above_hull_meV_per_atom": 0, "magnetic_order": "none"}, "notes_on_the_results": {"notes": ["Its heat of solution on In is 0.68 eV, counted from fcc Cu (space group Fm-3m). That is for the growth of the host that favours the solute most, with a chemical potential, counted from the element at 0 K, of −0.57 eV for In, in equilibrium with solid InZr₄N₃ from OQMD and solid Zr₃InN (structure by analogy). The heat would be 1.71 eV on N and 2.22 eV on Zr, in the growth that favours each. So those differences needn't be site preferences. The Cu prefers the site of In to that of N by 1.14 eV where the host is grown poorest in In or Zr, and the site of In to that of N by 0.93 eV where it is poorest in N. At saturation the heat on In is 0.85 eV, with chemical potentials, counted from the elements at 0 K, of −0.17 eV for Cu and −0.57 eV for In, in equilibrium with solid InZr₄N₃ from OQMD, solid Zr₂Cu₂In from OQMD and solid Zr₃InN (structure by analogy). That heat depends on how stable solid InZr₄N₃, solid Zr₂Cu₂In and solid Zr₃InN really are, for which only a predicted structure was used. The higher the heat at saturation, the less dissolves.", "With the Cu on In, relaxing moves the nearest atoms: 6 Zr by 0.03 Å inwards; 6 In by 0.08 Å inwards. The Cu stays on the site, and as nearest neighbours has 6 Zr at 3.09 Å and 6 In at 3.21 Å. By the cell's stress and the host's bulk modulus, each atom of Cu would shrink the crystal by 4.2 Å³, or 24% of a mean atom's volume. The Cu has next to no moment.", "On N the Cu would change the volume by +17.6 Å³, and has 6 Zr at 2.46 Å. On Zr it would change the volume by −1.3 Å³, ends 0.60 Å off the site, and has 3 In at 2.68 Å and 3 N at 2.75 Å.", "No site between the atoms was calculated. Each cell was relaxed again after the Cu had been pushed 0.3 Å off its place, so that no symmetry could hold it. That gained no more than 0.02 eV. A lower form may still have been missed. Zero-point motion and the entropy of vibrations are left out."]}, "run_times": {"this_property": ["Choice of a supercell: 2 s on 16 vCPUs (AMD EPYC).", "r²SCAN single point, 3 runs (8 atoms, 1,296 k-points): 12 to 18 s each on 4 vCPUs (AMD EPYC), summing to 43 s.", "r²SCAN single point, 6 runs (72 atoms): from 44 s (18 k-points, spin-polarised) to 2.5 min (144 k-points) on 16 vCPUs (AMD EPYC), summing to 10 min.", "r²SCAN relaxation in a fixed cell, 9 runs (72 atoms, 18 k-points): from 35 s (4 steps) to 2.2 min (5 steps) on 16 vCPUs (AMD EPYC), summing to 12 min.", "Together these used 6.0 vCPU-hours.", "Its runs, timed or not, include those on the perfect crystal, but not any shared ones behind its elements' energies and its competing phases."]}}